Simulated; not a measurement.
{"formula": "CaGa4O7", "space_group": "C2/c", "property": "surface energy and band edges", "of": {"face": "(1 1 1)", "termination": "O, with Ca at 0.40 Å, Ga at 1.04 Å and O at 1.26 Å beneath it as cut"}, "method": {"name": "r²SCAN on a slab, with HSE06 for the band edges that are marked so", "program": "dft", "known_error": "In our tests on ten faces, ionisation energies were on average 0.4 eV off in HSE06 and 0.8 in r²SCAN, and up to 1.1 and 1.7 too low (MgO), and seven faces' affinities 0.3 and 0.4 eV off on average, and up to 0.9 and 1.2; the surface energy is untested."}, "notes": ["The band edges are the crystal's own, and leave out the face's states in the gap.", "The cut isn't flat, but goes round some atoms.", "The cut breaks 7.6 Ga–O (1.85 to 1.88 Å) and 5.0 Ca–O (2.31 to 2.33 Å) bonds per nm², for the two new faces together.", "The slab is bare and stoichiometric. A learned potential (PET-OMat) chose its cut and starting positions, from which r²SCAN relaxed it, with its middle held. A reconstruction may have been missed.", "The remaining notes are on the crystal's structure and ground state.", "The gap in r²SCAN is typically 20 to 30% too narrow, by our tests."], "caution": "Some of these results are doubtful; see the notes after them.", "structure": {"cell": {"a": 13.113, "b": 9.119, "c": 5.617, "beta": 104.78}, "sites": [["Ca", "4e", 0, 0.2066, 0.25], ["Ga", "8f", 0.121, 0.4365, 0.7447], ["Ga", "8f", 0.16, 0.0852, 0.8134], ["O", "4e", 0, 0.464, 0.25], ["O", "8f", 0.1136, 0.25, 0.6355], ["O", "8f", 0.1141, 0.0659, 0.0935], ["O", "8f", 0.1929, 0.4384, 0.0801]], "relaxed_in": "r²SCAN", "starting_structure": "a measured one from the Crystallography Open Database", "slab": {"atoms": 120, "thickness_A": 20.5, "surface_cell": {"a": 7.99, "b": 10.68, "gamma": 111.7}}}, "values": {"surface_energy_J_per_m2": 1.11, "ionisation_energy_eV": 6.77, "electron_affinity_eV": 3.45, "ionisation_energy_hse06_eV": 7.58, "electron_affinity_hse06_eV": 3.11, "gap_at_face_eV": 2.86, "filled_surface_states_above_valence_top_eV": 0.46, "tensile_surface_stress_averaged_over_directions_N_per_m": 1.0, "outer_atoms_move_out_from_slab_middle_A": {"O": -1.17}}, "ground_state": {"method": "r²SCAN", "program": "dft", "energy_above_hull_meV_per_atom": 0, "magnetic_order": "none"}, "notes_on_the_results": {"notes": ["Relaxing forms new Ga–O bonds of 1.87 Å in place of severed ones.", "It moves O atoms by up to 2.0 Å, so the values are of a face that has rearranged, and may no longer end as it was cut.", "Another cut of this face gives 1.17 J/m²."]}, "run_times": {"this_property": ["The learned potential PET-OMat, first guess at the structure, which DFT may not use (24 atoms): 12 s on 4 vCPUs (Intel Xeon).", "The learned potential PET-OMat, screening and relaxations of candidate slabs, 3 runs (at most 128 atoms): from 90 s (1 face) to 8.4 min (15 faces) on 16 vCPUs, summing to 12 min.", "r²SCAN relaxation in a fixed cell, 9 runs (cell with vacuum): from 25 s (48 atoms, 6 k-points, 5 steps) to 70 s (120 atoms, 6 k-points, 7 steps) on 16 vCPUs, summing to 6.9 min.", "r²SCAN relaxation in a fixed cell (48 atoms, 6 k-points, cell with vacuum, 5 steps): 42 s on 4 vCPUs (Intel Xeon 6975P-C).", "r²SCAN single point (72 atoms, 6 k-points, cell with vacuum): 3 s on one H100 GPU.", "r²SCAN single point, 6 runs: from 10 s (24 atoms, 36 k-points) to 46 s (72 atoms, 6 k-points, cell with vacuum) on 4 vCPUs, summing to 2.6 min.", "r²SCAN single point, 11 runs (cell with vacuum): from 10 s (48 atoms, 6 k-points) to 48 s (120 atoms, 6 k-points) on 16 vCPUs (AMD EPYC), summing to 4.4 min.", "r²SCAN single point with band energies, 5 runs (cell with vacuum): from 53 s (72 atoms, 12 k-points, bands at 18 k-points) to 1.9 min (120 atoms, 6 k-points, bands at 17 k-points) on 16 vCPUs (AMD EPYC), summing to 6.4 min.", "r²SCAN single point with band energies, 2 runs (24 atoms, bands at 1 k-point): 11 s (24 k-points) and 11 s (36 k-points) on 4 vCPUs (AMD EPYC).", "HSE06 single point with band energies (24 atoms, 24 k-points, bands at 1 k-point): 26 s on 16 vCPUs (AMD EPYC 9R45).", "HSE06 single point, 2 runs (72 atoms, 4 k-points, cell with vacuum): 23 to 27 min each on 32 vCPUs (AMD EPYC).", "HSE06 single point, 3 runs (48 atoms, 6 k-points, cell with vacuum): 11 to 19 min each on 16 vCPUs (AMD EPYC), summing to 43 min.", "Together these used 46 vCPU-hours and 3 s of an H100.", "These runs were for 5 cuts of its faces together."]}}